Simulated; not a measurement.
{"formula": "Ag4(SO4)Te", "space_group": "P2_13", "property": "Seebeck coefficient against doping and temperature", "of": {"carriers": "holes"}, "method": {"name": "Boltzmann equation at a constant relaxation time, on r²SCAN's bands with spin–orbit coupling", "program": "The DFT code and BoltzTraP2 26.3.1", "known_error": "In our only tests with gaps over 1 eV in r²SCAN, on three oxides and TiCoSb, whose gaps reach 2.2 eV, it fell short of all 14 measured coefficients, typically by a third. Our checks add no k-points between the lines that a note describes, so a value can occasionally be off by several times what they show, above all where many bands cross near an edge, as in a supercell."}, "notes": ["Each mass is that of one parabolic band with as many holes and the same conductivity or Seebeck coefficient. Those are of the holes alone, and count the undoped crystal's own among them.", "While one sign of carrier conducts, the coefficient depends on how the relaxation time changes with energy, and not on its length. The second set of values has scattering in proportion to the density of states, which in doped crystals missed measurements by more, nearly always falling short, and sometimes had the wrong sign.", "Doping only moves the Fermi level in the static crystal's bands, which is crude at 10²¹ per cm³. Phonon drag and polarons are left out, and whether the crystal can be so doped or so heated isn't calculated.", "The remaining notes are on the crystal's structure and ground state.", "r²SCAN puts Cu's and Ag's filled d levels too high, so such a compound's gap is typically 0.8 to 1.5 eV too narrow, and can close."], "caution": "Some of these results are doubtful; see the notes after them.", "structure": {"cell": {"a": 8.741}, "sites": [["Ag", "4a", -0.0093, -0.0093, -0.0093], ["Ag", "12b", 0.0256, 0.0976, 0.2919], ["Te", "4a", 0.6791, 0.6791, 0.6791], ["S", "4a", 0.3737, 0.3737, 0.3737], ["O", "4a", 0.2769, 0.2769, 0.2769], ["O", "12b", 0.0395, 0.5127, 0.7799]], "relaxed_in": "r²SCAN", "starting_structure": "a calculated one from the Materials Project"}, "values": {"net_doping_per_cm3": [1e+18, 1e+19, 1e+20, 1e+21], "seebeck_coefficient_microvolt_per_K": {"300 K": [725, 527, 328, 130], "600 K": [777, 578, 380, 181], "900 K": [403, 604, 411, 212]}, "seebeck_coefficient_with_scattering_by_density_of_states_microvolt_per_K": {"300 K": [710, 512, 312, 109], "600 K": [762, 570, 372, 176], "900 K": [-736, 358, 411, 218]}, "conductivity_over_relaxation_time_1e18_per_ohm_m_s": {"300 K": [0.0046, 0.046, 0.45, 4.0], "600 K": [0.0033, 0.033, 0.33, 3.0], "900 K": [0.0036, 0.027, 0.27, 2.5]}, "undoped_seebeck_coefficient_microvolt_per_K": {"900 K": -627}, "undoped_seebeck_coefficient_with_scattering_by_density_of_states_microvolt_per_K": {"900 K": -632}, "undoped_conductivity_over_relaxation_time_1e18_per_ohm_m_s": {"900 K": 0.0079}, "undoped_carriers_of_each_sign_per_cm3": {"900 K": 1.1e+17}, "fermi_level_below_the_valence_band_top_eV": {"300 K": [-0.17, -0.11, -0.05, 0.02], "600 K": [-0.38, -0.27, -0.15, -0.01], "900 K": [-0.61, -0.43, -0.25, -0.06]}, "conductivity_mass_in_electron_masses": {"300 K": [6.2, 6.2, 6.2, 7.0], "600 K": [8.4, 8.4, 8.5, 9.3], "900 K": [11, 11, 11, 11]}, "seebeck_mass_in_electron_masses": {"300 K": [6.0, 6.0, 5.9, 5.0], "600 K": [4.5, 4.5, 4.5, 4.1], "900 K": [3.8, 3.8, 3.8, 3.6]}, "highest_power_factor_over_relaxation_time_1e10_W_per_m_K2_s": {"300 K": 7.7, "600 K": 10, "900 K": 11}, "doping_at_that_power_factor_per_cm3": {"300 K": 5e+20, "600 K": 9e+20, "900 K": 1e+21}, "seebeck_coefficient_at_that_power_factor_microvolt_per_K": {"300 K": 182, "600 K": 191, "900 K": 212}, "gap_of_these_bands_eV": 1.21}, "ground_state": {"method": "r²SCAN", "program": "dft", "energy_above_hull_meV_per_atom": 0, "magnetic_order": "none"}, "notes_on_the_results": {"notes": ["The undoped crystal's own electrons and holes change the coefficient by 10 μV/K or more up to 10¹⁸ per cm³ at 900 K, and the second set's often at heavier doping and lower temperature too. Those values hang on the gap, and on giving electrons and holes the same relaxation time. r²SCAN usually makes a gap too narrow. HSE06 gives these bands a gap of 1.73 eV.", "The holes are so heavy that they may hop rather than move in bands, which the calculation assumes.", "The bands have a gap of 1.21 eV, against a gap of 1.26 eV without spin–orbit coupling.", "Within 0.3 eV of their top, the valence bands have maxima at a point near k = (0.21, 0.19, 0.19) (one valley, in one spin–orbit branch), at X (3 valleys, in one spin–orbit branch, 0.01 eV lower), at X (3 valleys, in one spin–orbit branch, 0.04 eV lower), at X (3 valleys, in one spin–orbit branch, 0.07 eV lower) and further off at other points. Here k is in the reciprocal axes of the conventional cell. Valleys with a barrier of under 15 meV between them count as one. Where the coupling parts the spins, a valley that is named for a point may lie beside it. Where two bands cross, the interpolation can make the crossing look like a valley.", "The sums count the calculated bands' states within 1.2 eV of the band edges, with BoltzTraP2's limit on the Fermi function's argument (fd._FD_XMAX) set to 60. For the second set, our script finds the mean squared velocity at each energy in bins of 0.005 meV, on up to eight randomly shifted k-meshes.", "BoltzTraP2 interpolated the bands from 124 k-points that symmetry leaves distinct, and misses further points near the edges by about 1 meV. The crystal's lattice planes lie up to 8.7 Å apart, so each k-point near a band edge was put on a line of 12 across the zone, at right angles to those planes. As a check, the sums were repeated with lines of half as many, with other random shifts. That changes the given tables of Seebeck coefficients and conductivities by 4% or less, with a coefficient's size taken as at least 86 μV/K and at most 500.", "The undoped values hang on the gap, and the coefficient above all on the assumption that electrons and holes have the same relaxation time. At 300 and 600 K so few carriers cross the gap that they aren't given.", "The highest power factor is sought among the dopings of 10¹⁷ to 10²¹ per cm³ that give the coefficient the carriers' own sign, and leave the Fermi level within 0.5 eV of the gap. At 900 K it is still rising at one of those limits.", "The remaining notes are on the crystal's structure and ground state.", "The crystal's relaxation moved far from the starting structure."]}, "run_times": {"this_property": ["r²SCAN+SOC single point with band energies, 4 runs (40 atoms, 3×3×3 k-mesh): from 49 s (bands at 8 k-points) to 9.9 min (bands at 48 k-points) on 16 vCPUs, summing to 16 min.", "r²SCAN+SOC single point with band energies (40 atoms, 3×3×3 k-mesh, bands at 39 k-points): 8 s on one H100 GPU.", "BoltzTraP2, band interpolation and Boltzmann transport, 2 runs (40 atoms, 40 bands): 13 s (124 irreducible k-points) and 17 s (75 irreducible k-points) on 4 vCPUs (AMD EPYC).", "BoltzTraP2, band interpolation and search for valleys (40 atoms, 40 bands, 34 irreducible k-points): 2 s on 4 vCPUs (AMD EPYC).", "Together these used 4.3 vCPU-hours and 8 s of an H100."]}}